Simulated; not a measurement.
{"material": "amorphous SiO₂/largely crystalline HfO₂ with an oxide layer of Pb", "family": "dipole layers between amorphous silica and largely crystalline hafnia", "design": {"dopant": "Pb", "codopant": null, "share": 50}, "added_cations_1e14_per_cm2": {"Pb": 7.26}, "method": "Learned potentials made this structure. NEP89 quenched the two films, and PET-MAD relaxed them, and then, with every mass set to 25 u, melted the middle of the stack at 5000 K, held it at 3200 K for 4.5 ps, cooled it to 1400 K in 9 ps and then to 100 K, and relaxed it. r²SCAN at 500 eV (PAW, Γ point, dipole correction) then relaxed it for up to 12 steps, towards 0.12 eV/Å. Atoms tagged 0 stayed where the potentials put them, and those tagged 2 moved as one body. The undoped stacks' and crystalline oxides' values were calculated beforehand in the DFT code, with the same PAW files. A threshold shift is the vacuum step of a blank, which is the same stack with a layer of HfO₂, less this stack's.", "check_against_measurements": "This method missed its check: for six elements, differences between mean shifts were 0.32 V off, where 0.25 was allowed and predicting no change gives 0.44. That supports a large change's direction, and not its size. The other quantities are unchecked. No measured shift was compared for Pb.", "limits": "There is no silicon channel, gate metal or fixed charge, and the layer was put at the interface by hand. The potentials have no explicit long-range electrostatics. PET-MAD's energies favour large dipoles more than r²SCAN's do, so it probably exaggerates differences between layers. The slab's free faces can set its gap. The melt's height is fixed by an assumed volume for each oxide, which the added thickness mostly repeats.", "note": "This is one small glass. Its step scatters from glass to glass by 0.6 to 1.2 V, depending on the layer, so only the mean of many is a prediction. A state's shares are as the DFT code divides it among the atoms, and another division would give other shares.", "zero_of_the_shifts": "The blank only adds HfO₂ to HfO₂, which should shift nothing, yet its vacuum step lies 0.26 ± 0.05 V from that of the stack with no layer, for an unknown cause. So the zero of these shifts is unsure by about that much, and those from the blank were mostly more negative than the measured ones.", "threshold_shift_of_all_cells_V": {"mean": -0.876, "standard_error": 0.071, "cells": 128, "mean_from_the_stack_with_no_layer": -0.611}, "r2SCAN": {"vacuum_step_hafnia_less_silica_eV": 0.084, "slab_gap_eV": 3.46, "highest_filled_state_shares": {"O": 0.74, "Si": 0.01, "Hf": 0.04, "Pb": 0.22}, "lowest_empty_state_shares": {"O": 0.45, "Si": 0.05, "Hf": 0.01, "Pb": 0.49}, "threshold_shift_V": -1.861, "largest_force_left_eV_per_angstrom": 0.11, "dopants": {"Pb": {"effective_coordination_number": 3.63, "oxygen_bond_angstrom": 2.35, "share_of_its_oxygens_on_Si": 0.57, "share_of_its_oxygens_on_Hf": 0.48}}, "Si_O_Si_bridges": 40, "oxygens_on_one_Si": 16, "O_O_bonds": 0}, "structure_from_the_learned_potentials": {"cell_angstrom": [10.5, 10.5, 30.0], "elements": "O O Si O Si Si Si O O O O Si O O O O O O O Si O Si O Si O Si Si O O Si O Si O O O O O Si O O Si O Si Si O O Si O O O O Si Si O O O Si O Si O O O O O O O O Si O Si Si O O O O O Hf O O Hf Hf Hf O O Hf O O O O O Hf O O Hf Hf Hf Hf O O O O O Hf O Hf O O O Hf O O O O O O O Hf Hf Hf Hf Hf O Hf Hf O O O O O O Hf O O Hf O O O Hf O O Hf O O O O O Pb O Pb Pb O Pb Pb O O Pb O Pb Pb O", "tags": "1010111001001001011010101001001001000011101110100000010011100111011000101121211111112112222112121211112112212112222211111121211111112111122111111111111111111111", "positions_angstrom": [[3.427, 1.298, 10.012], [4.858, 1.587, 7.646], [4.93, 6.731, 9.6], [4.294, 5.002, 6.725], [1.46, 4.213, 14.084], [3.324, 0.557, 11.532], [0.921, 9.391, 12.601], [9.667, 4.363, 6.129], [8.791, 8.791, 8.272], [3.894, 1.555, 12.628], [9.619, 6.216, 7.792], [8.195, 3.984, 6.75], [4.066, 5.758, 10.549], [8.882, 0.385, 5.178], [7.023, 5.058, 6.394], [9.735, 3.707, 10.805], [2.601, 3.229, 5.913], [1.776, 0.027, 11.839], [7.512, 2.422, 10.419], [2.325, 1.642, 6.014], [9.924, 10.105, 19.469], [7.65, 1.052, 6.024], [3.838, 6.671, 13.903], [9.894, 7.629, 8.529], [6.562, 6.224, 12.861], [5.708, 5.776, 6.982], [1.197, 8.036, 6.253], [1.149, 7.759, 12.071], [0.794, 8.129, 7.85], [0.125, 5.529, 6.699], [5.775, 7.748, 10.526], [8.999, 10.402, 8.278], [2.305, 1.253, 7.617], [4.572, 9.448, 17.439], [0.942, 1.291, 5.271], [7.701, 0.554, 7.576], [5.988, 5.991, 8.569], [3.509, 1.893, 8.524], [7.122, 0.028, 11.533], [7.628, 5.142, 10.584], [4.434, 0.262, 16.488], [0.524, 9.231, 5.4], [7.829, 5.587, 12.165], [2.821, 6.489, 15.172], [0.095, 3.591, 13.461], [8.339, 3.732, 8.347], [9.469, 3.245, 12.395], [3.242, 3.494, 8.533], [4.696, 9.592, 7.09], [5.389, 7.23, 6.32], [7.774, 2.646, 5.971], [4.857, 0.524, 6.389], [4.173, 8.086, 6.997], [8.19, 4.147, 12.887], [3.883, 7.493, 8.491], [3.593, 0.827, 5.405], [8.284, 3.784, 9.963], [1.88, 6.436, 18.436], [10.042, 7.701, 11.644], [1.544, 5.079, 7.359], [6.196, 0.616, 5.49], [9.142, 1.656, 12.286], [5.768, 0.323, 15.57], [10.012, 7.342, 10.081], [0.556, 6.672, 5.632], [9.132, 0.462, 9.785], [4.19, 9.705, 11.361], [10.387, 0.167, 5.758], [2.803, 8.039, 6.137], [2.924, 4.26, 7.128], [8.236, 1.053, 11.044], [10.269, 0.291, 7.368], [5.138, 2.642, 21.491], [7.581, 9.684, 20.383], [6.134, 4.502, 22.998], [3.148, 0.214, 15.517], [1.859, 6.248, 23.975], [5.086, 6.264, 21.411], [2.409, 4.342, 12.751], [1.383, 6.409, 20.334], [4.93, 2.264, 19.269], [3.341, 7.844, 18.08], [0.941, 9.414, 14.179], [7.383, 6.09, 20.411], [9.544, 1.0, 23.753], [3.408, 1.222, 20.113], [9.764, 4.126, 16.746], [6.132, 1.002, 23.006], [8.33, 2.75, 24.1], [3.188, 8.0, 23.937], [7.022, 6.254, 22.38], [4.016, 4.313, 20.054], [8.541, 7.992, 18.05], [1.859, 9.746, 23.979], [4.087, 8.025, 22.048], [7.022, 2.751, 22.381], [1.625, 2.77, 20.237], [8.328, 6.244, 24.096], [8.6, 1.632, 17.72], [5.221, 3.853, 17.943], [0.946, 1.08, 20.869], [5.098, 6.936, 18.357], [9.546, 4.5, 23.74], [6.421, 1.035, 19.078], [0.042, 2.463, 17.4], [3.184, 0.998, 23.926], [0.107, 2.742, 23.037], [1.913, 3.312, 15.342], [7.022, 9.752, 22.384], [8.579, 4.538, 22.012], [2.64, 6.217, 22.069], [8.328, 9.746, 24.106], [0.106, 6.247, 23.04], [0.106, 9.746, 23.048], [6.132, 8.002, 23.007], [0.819, 4.495, 24.813], [4.165, 4.483, 22.114], [4.108, 0.932, 22.12], [1.516, 9.851, 16.039], [8.959, 4.521, 20.002], [3.576, 3.513, 16.526], [7.623, 4.75, 18.423], [9.544, 8.0, 23.749], [9.045, 8.295, 19.939], [3.186, 4.502, 23.925], [7.487, 2.958, 20.398], [8.497, 1.066, 21.96], [2.609, 9.749, 22.078], [3.079, 8.078, 20.135], [0.764, 4.53, 20.713], [5.756, 5.421, 19.273], [5.069, 9.737, 21.559], [0.819, 1.0, 24.822], [8.415, 1.122, 19.744], [9.907, 6.283, 19.513], [4.778, 3.258, 15.024], [10.004, 2.728, 19.454], [1.858, 2.747, 23.973], [0.818, 7.994, 24.82], [8.521, 7.924, 22.006], [1.473, 9.854, 20.12], [0.507, 8.188, 20.732], [1.908, 2.924, 18.204], [2.69, 2.856, 22.105], [0.342, 0.838, 16.339], [3.493, 5.503, 16.277], [7.087, 9.688, 17.452], [1.877, 9.465, 18.112], [5.799, 9.885, 9.821], [7.465, 3.423, 16.672], [2.472, 7.842, 16.041], [4.697, 4.595, 12.998], [5.41, 8.214, 12.919], [4.219, 1.611, 17.394], [9.118, 6.599, 12.346], [1.933, 5.424, 10.828], [1.402, 5.774, 14.661], [5.844, 1.63, 13.743], [10.183, 6.399, 17.151], [9.84, 9.272, 12.039]]}, "structure_after_r2SCAN": {"cell_angstrom": [10.5, 10.5, 30.0], "elements": "O O Si O Si Si Si O O O O Si O O O O O O O Si O Si O Si O Si Si O O Si O Si O O O O O Si O O Si O Si Si O O Si O O O O Si Si O O O Si O Si O O O O O O O O Si O Si Si O O O O O Hf O O Hf Hf Hf O O Hf O O O O O Hf O O Hf Hf Hf Hf O O O O O Hf O Hf O O O Hf O O O O O O O Hf Hf Hf Hf Hf O Hf Hf O O O O O O Hf O O Hf O O O Hf O O Hf O O O O O Pb O Pb Pb O Pb Pb O O Pb O Pb Pb O", "tags": "1010111001001001011010101001001001000011101110100000010011100111011000101121211111112112222112121211112112212112222211111121211111112111122111111111111111111111", "positions_angstrom": [[3.472, 1.265, 9.984], [4.858, 1.587, 7.646], [4.924, 6.718, 9.589], [4.294, 5.002, 6.725], [1.711, 4.119, 13.966], [3.401, 0.556, 11.514], [1.063, 9.339, 12.53], [9.667, 4.363, 6.129], [8.791, 8.791, 8.272], [3.981, 1.59, 12.555], [9.619, 6.216, 7.792], [8.195, 3.984, 6.75], [4.066, 5.685, 10.456], [8.882, 0.385, 5.178], [7.023, 5.058, 6.394], [9.836, 3.647, 10.74], [2.601, 3.229, 5.913], [1.849, 0.022, 11.774], [7.586, 2.393, 10.432], [2.325, 1.642, 6.014], [10.464, 10.1, 19.126], [7.65, 1.052, 6.024], [4.029, 6.579, 13.584], [9.894, 7.629, 8.529], [6.779, 6.206, 12.918], [5.708, 5.776, 6.982], [1.197, 8.036, 6.253], [1.29, 7.74, 11.916], [0.794, 8.129, 7.85], [0.125, 5.529, 6.699], [5.771, 7.696, 10.546], [8.999, 10.402, 8.278], [2.305, 1.253, 7.617], [5.082, 9.374, 17.094], [0.942, 1.291, 5.271], [7.701, 0.554, 7.576], [5.988, 5.991, 8.569], [3.509, 1.893, 8.524], [7.252, -0.05, 11.475], [7.741, 5.118, 10.618], [4.875, 0.204, 16.185], [0.524, 9.231, 5.4], [8.013, 5.542, 12.201], [3.13, 6.415, 14.936], [0.325, 3.516, 13.347], [8.339, 3.732, 8.347], [9.643, 3.185, 12.342], [3.242, 3.494, 8.533], [4.696, 9.592, 7.09], [5.389, 7.23, 6.32], [7.774, 2.646, 5.971], [4.857, 0.524, 6.389], [4.173, 8.086, 6.997], [8.388, 4.089, 12.885], [3.883, 7.493, 8.491], [3.593, 0.827, 5.405], [8.355, 3.756, 9.966], [2.387, 6.4, 18.131], [10.157, 7.662, 11.628], [1.544, 5.079, 7.359], [6.196, 0.616, 5.49], [9.278, 1.604, 12.244], [6.178, 0.292, 15.225], [9.98, 7.338, 10.074], [0.556, 6.672, 5.632], [9.225, 0.469, 9.76], [4.281, 9.71, 11.388], [10.387, 0.167, 5.758], [2.803, 8.039, 6.137], [2.924, 4.26, 7.128], [8.334, 1.021, 11.026], [10.269, 0.291, 7.368], [5.676, 2.615, 21.151], [8.123, 9.68, 20.054], [6.675, 4.482, 22.65], [3.569, 0.127, 15.237], [2.4, 6.229, 23.626], [5.626, 6.24, 21.066], [2.613, 4.228, 12.605], [1.9, 6.387, 20.022], [5.491, 2.212, 18.949], [3.848, 7.787, 17.777], [1.185, 9.261, 14.091], [7.908, 6.044, 20.066], [10.085, 0.98, 23.404], [3.939, 1.194, 19.784], [10.217, 4.124, 16.355], [6.673, 0.982, 22.657], [8.871, 2.73, 23.751], [3.73, 7.98, 23.588], [7.563, 6.235, 22.031], [4.552, 4.279, 19.719], [9.024, 8.01, 17.736], [2.4, 9.726, 23.63], [4.638, 8.0, 21.713], [7.564, 2.731, 22.032], [2.149, 2.749, 19.926], [8.869, 6.224, 23.747], [9.13, 1.638, 17.376], [5.711, 3.795, 17.605], [1.456, 1.068, 20.559], [5.597, 6.86, 17.993], [10.087, 4.48, 23.392], [6.964, 0.972, 18.694], [0.567, 2.506, 17.041], [3.726, 0.978, 23.578], [0.648, 2.722, 22.688], [2.206, 3.23, 15.211], [7.563, 9.732, 22.035], [9.12, 4.5, 21.658], [3.187, 6.198, 21.731], [8.869, 9.726, 23.757], [0.648, 6.228, 22.691], [0.647, 9.726, 22.7], [6.673, 7.982, 22.658], [1.36, 4.475, 24.464], [4.708, 4.462, 21.777], [4.652, 0.908, 21.785], [1.942, 9.809, 15.853], [9.467, 4.509, 19.646], [3.982, 3.473, 16.322], [8.134, 4.737, 18.048], [10.085, 7.98, 23.4], [9.583, 8.302, 19.609], [3.728, 4.482, 23.576], [7.978, 2.94, 20.023], [9.036, 1.071, 21.604], [3.155, 9.728, 21.738], [3.625, 8.041, 19.81], [1.298, 4.511, 20.395], [6.279, 5.378, 18.931], [5.613, 9.716, 21.214], [1.36, 0.98, 24.473], [8.964, 1.106, 19.389], [10.415, 6.273, 19.193], [5.052, 3.233, 14.718], [10.536, 2.733, 19.103], [2.399, 2.727, 23.624], [1.359, 7.975, 24.472], [9.052, 7.897, 21.656], [2.013, 9.842, 19.834], [1.034, 8.177, 20.419], [2.434, 2.92, 17.89], [3.233, 2.832, 21.766], [0.827, 0.837, 16.058], [3.878, 5.449, 15.995], [7.602, 9.696, 17.06], [2.41, 9.439, 17.843], [5.841, 9.828, 9.834], [7.954, 3.362, 16.325], [2.894, 7.796, 15.769], [4.91, 4.495, 12.697], [5.565, 8.168, 12.958], [4.687, 1.545, 17.1], [9.346, 6.496, 12.366], [1.956, 5.403, 10.829], [1.687, 5.695, 14.502], [6.068, 1.614, 13.455], [10.584, 6.397, 16.826], [9.948, 9.214, 12.071]]}, "run_times": ["melt and quench of 2 cells with the learned potential PET-MAD, 64 runs (160 atoms): 1,930 to 5,071 s each on 4 vCPUs (AMD EPYC, Intel Xeon).", "r²SCAN relaxation, 128 runs (160 atoms): 90 to 915 s each on 16 vCPUs (AMD EPYC, Intel Xeon).", "HSE06 single point, 4 runs (160 atoms): 415 to 471 s each on 16 vCPUs (AMD EPYC)."]}